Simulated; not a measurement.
{"material": "amorphous Si₅₃B₂₅Sr₂₂ oxynitride with 42% N", "nominal_atomic_percent": {"B": 10.56, "N": 24.26, "O": 33.5, "Si": 22.38, "Sr": 9.29}, "how_its_cells_were_made": "The learned potential PET-MAD-S 1.6 cooled 6 melts of about 102 atoms (starting temperature 3900 to 4400 K) at 110 to 120 K/ps, with its pressure corrected to DFT's, to 45% of their starting temperature, and then to 300 K in a few ps. VASP, in r²SCAN+rVV10 without spin, then relaxed each glass's atoms and volume at 0 K. Springs kept the hot anions from pairing. So fast a quench leaves more disorder than a real glass has, and the composition may really crystallise or unmix.", "caution": "Some of these results are doubtful; see the notes after them.", "cell": "Number 1 of 6. One cell's values scatter about the glass's.", "atoms_in_the_cell": {"B": 11, "N": 25, "O": 34, "Si": 23, "Sr": 9}, "structure": {"method": "A learned potential's quench, last relaxed in r²SCAN+rVV10 by our DFT code.", "cubic_cell_side_angstrom": 11.252, "positions_angstrom": {"B": [[0.29, 10.23, 5.1], [10.97, 6.61, 9.33], [7.22, 11.11, 6.33], [2.15, 2.18, 10.93], [8.97, 4.93, 1.32], [11.13, 5.86, 0.42], [9.94, 6.98, 4.85], [8.29, 6.59, 3.31], [8.86, 1.31, 10.25], [3.59, 9.3, 8.17], [11.17, 2.51, 5.99]], "N": [[9.46, 7.26, 3.63], [5.03, 4.64, 3.68], [4.03, 5.92, 10.89], [3.3, 1.56, 10.29], [2.37, 10.29, 10.92], [4.77, 6.23, 5.81], [1.87, 3.52, 11.14], [3.03, 9.42, 2.3], [5.94, 4.35, 1.47], [0.06, 3.95, 6.36], [10.41, 6.12, 10.5], [10.43, 6.65, 6.01], [8.2, 0.2, 7.16], [8.51, 3.8, 0.64], [2.56, 3.2, 7.4], [4.23, 10.31, 8.87], [4.88, 11.03, 0.81], [1.31, 6.16, 0.6], [10.19, 10.44, 5.25], [5.87, 2.31, 10.94], [1.11, 2.23, 5.19], [1.35, 10.81, 5.97], [8.22, 0.51, 11.07], [7.03, 6.45, 3.99], [10.75, 10.4, 7.96]], "O": [[6.4, 7.33, 10.78], [4.3, 2.23, 2.01], [0.69, 10.78, 1.76], [4.23, 8.51, 0.17], [10.35, 5.21, 1.48], [4.98, 3.46, 6.15], [0.84, 9.52, 3.97], [6.27, 10.93, 5.54], [3.59, 1.22, 5.9], [6.48, 7.76, 6.58], [1.79, 0.4, 8.58], [10.29, 1.66, 6.6], [6.64, 4.64, 10.13], [5.09, 8.36, 4.26], [5.31, 6.84, 1.96], [2.38, 0.41, 3.67], [5.0, 1.85, 8.17], [0.18, 5.74, 8.32], [11.15, 7.99, 9.07], [10.92, 10.13, 10.65], [2.16, 9.21, 7.96], [9.43, 2.08, 9.41], [6.73, 1.34, 1.99], [8.07, 5.8, 2.1], [9.06, 4.8, 7.62], [9.39, 0.89, 2.26], [4.12, 8.02, 7.93], [4.28, 3.91, 9.35], [7.62, 10.16, 1.92], [5.58, 6.0, 8.43], [8.74, 8.98, 9.44], [2.72, 4.61, 5.07], [3.16, 4.66, 1.92], [0.95, 1.31, 11.12]], "Si": [[10.45, 5.32, 6.99], [5.11, 5.2, 9.77], [6.88, 3.68, 0.24], [5.97, 7.3, 5.03], [4.66, 2.39, 9.72], [1.17, 10.49, 7.61], [3.05, 11.24, 9.6], [2.14, 0.86, 5.23], [5.36, 1.34, 1.06], [1.81, 10.33, 2.92], [10.25, 9.39, 9.29], [5.07, 7.13, 0.37], [3.65, 9.91, 0.82], [8.05, 0.43, 1.52], [1.76, 3.66, 6.02], [3.97, 2.42, 6.98], [4.39, 4.69, 5.23], [5.16, 7.02, 7.26], [2.48, 4.99, 0.44], [9.82, 11.22, 6.7], [6.22, 5.58, 2.67], [4.52, 3.82, 2.27], [0.87, 10.92, 0.13]], "Sr": [[5.51, 10.47, 3.35], [7.84, 2.74, 7.63], [0.44, 3.18, 8.96], [3.1, 7.09, 3.33], [9.76, 9.68, 2.9], [10.77, 2.68, 1.57], [2.23, 7.73, 10.06], [8.13, 6.55, 9.29], [6.61, 9.86, 10.33]]}}, "density": {"method": "The volume that VASP's r²SCAN+rVV10 gave after the learned potential's quench.", "known_error": "It was 4% from the measured density (root mean square) in 45 oxide glasses and dense films.", "g_per_cm3": 2.85}, "thermal_conductivity": {"method": "Calculated by the harmonic theory of Allen and Feldman, in r²SCAN+rVV10 without spin, by our plane-wave PAW DFT code. That relaxed the cell's atoms again at its volume, to 0.003 eV/Å, and found its force constants by perturbation theory, at 500 eV and Γ. They were interpolated to 4×4×4 wavevectors, with the long-ranged forces of the Born charges. A mode's diffusivity sums its couplings to the others by the heat flux, and we gave that sum's delta function a Gaussian's standard deviation of 1.5 meV, which is four spacings of the lower half of the modes. The modes have Bose–Einstein statistics, and the structure is frozen at every temperature. Anharmonicity, the long free paths of sound waves, any electrons' heat and a film's interfaces are left out.", "known_error": "It usually reads low, and it failed its check on films. For about 55 bulk oxide glasses at room temperature, it gave a median 0.8 of the measured value, and 0.65 to 1.1 for eight in ten. About a quarter of those were measured as diffusivities, which we multiplied by our own heat capacities. For 19 oxide and nitride films the median was 0.8 too, but that range was 0.5 to 1.6, and it predicted the changes between one laboratory's films no better than assuming none. In–Zn and In–Ga–Zn oxides read 0.45 to 0.75, and no oxide of Hf or Zr could be checked. Other temperatures are nearly unchecked, and the cold values can be much lower still, as Si₃N₄'s was at 100 K.", "at_300_k_w_per_m_k": 0.666, "along_x_y_and_z_at_300_k_w_per_m_k": [0.548, 0.667, 0.781], "by_temperature_w_per_m_k": {"100 K": 0.331, "150 K": 0.455, "200 K": 0.546, "250 K": 0.614, "300 K": 0.666, "400 K": 0.737, "500 K": 0.783, "600 K": 0.812}}, "dielectric_response": {"method": "Perturbation theory in r²SCAN+rVV10 by our DFT code, on a shifted 2×2×2 mesh, with the ions' part from the harmonic modes at Γ. One soft mode can dominate that part in a cell.", "known_error": "These weren't themselves checked against measurements. In 356 oxide cells both constants were a median 2% above those of a method in VASP, whose static constant erred by about 25% against measured oxides. That one was 1.6 to 1.8 times too high for five of nine films with much La or Zr, and only 0.4 to 0.6 of the four highest measured constants, those of Nb₂O₅, SrTa₂O₆, LaLuO₃ and a bismuth borate.", "electronic_dielectric_constant": 2.86, "static_dielectric_constant": 7.96, "mean_born_charges_e": {"B": 1.88, "N": -2.09, "O": -1.82, "Si": 3.1, "Sr": 2.47}}, "notes_on_the_results": {"caution": ["In this cell, as last relaxed in r²SCAN+rVV10 by our DFT code, boron has only two neighbours within 2 Å at 3 of 11 sites. The learned potential's fast quench often leaves such atoms, which a real glass needn't have. In r²SCAN+rVV10, cells with them typically have a harmonic mode at 1,800 to 2,100 cm⁻¹, which cells without them lack."]}, "run_times": ["r²SCAN+rVV10 relaxation, perturbation theory with a field and Allen–Feldman sums in our DFT code (102 atoms): 460 s on 16 vCPUs (AMD EPYC)."]}